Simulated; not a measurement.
{"formula": "TaV2", "space_group": "P6_3/mmc", "property": "plasma frequency and Fermi velocity", "method": {"name": "r²SCAN", "program": "The DFT code and BoltzTraP2 26.3.1", "known_error": "In our tests on 28 metals, its plasma frequencies missed the measured ones by 13% in the median and were mostly too high, most of all in the magnets Fe and FeSn, at 1.7 and 2.6 times the measured."}, "notes": ["BoltzTraP2 interpolated the bands from 1524 irreducible k-points. The sums over the Fermi surface are at 300 K, without spin–orbit coupling. The plasma frequency is Drude's, unscreened. All electrons are taken to have one mean free path λ, which isn't calculated. Correlations that make electrons heavier are left out."], "values": {"plasma_frequency_eV": 2.43, "rms_fermi_velocity_1e5_m_per_s": 2.11, "resistivity_times_mean_free_path_1e-16_ohm_m2": 20.4, "lowest_plasma_frequency_eV": 2.33, "highest_plasma_frequency_eV": 2.48, "resistivity_times_mean_free_path_along_best_axis_1e-16_ohm_m2": 19.3, "resistivity_times_mean_free_path_along_worst_axis_1e-16_ohm_m2": 22.9}, "structure": {"cell": {"a": 5.067, "c": 8.046}, "sites": [["Ta", "4f", "1/3", "2/3", 0.0619], ["V", "2a", 0, 0, 0], ["V", "6h", 0.8302, 0.6604, 0.25]], "relaxed_in": "r²SCAN", "starting_structure": "a calculated one from the Open Quantum Materials Database"}, "ground_state": {"method": "r²SCAN", "program": "dft", "energy_above_hull_meV_per_atom": 0, "magnetic_order": "none"}, "notes_on_the_results": {"notes": ["The plasma frequency is 2.48 eV in the ab plane and 2.33 along c, with a root mean square of 2.43. On their own k-mesh, these sums have 0.75 states per eV and atom at the Fermi level.", "The resistivity times λ is 19.3 × 10⁻¹⁶ Ω m² in the ab plane and 22.9 along c, with a harmonic mean of 20.4."]}, "run_times": {"this_property": ["r²SCAN single point with band energies (12 atoms, 320 k-points, bands at 48 k-points): 17 s on 4 vCPUs (AMD EPYC).", "r²SCAN single point with band energies, 9 runs (12 atoms, 320 k-points): from 8 s (bands at 105 k-points) to 23 s (bands at 320 k-points) on 16 vCPUs (AMD EPYC), summing to 2.6 min.", "BoltzTraP2, band interpolation and Boltzmann transport, 5 runs (12 atoms): from 3 s (10 bands, 48 irreducible k-points) to 28 s (9 bands, 1,524 irreducible k-points) on 4 vCPUs (AMD EPYC), summing to 47 s.", "Together these used 46 vCPU-minutes."]}}